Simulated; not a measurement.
{"formula": "Mn3SnN", "space_group": "Pm-3m", "property": "vacancy", "of": {"defect": "Sn vacancy", "ends_as": "Mn on Sn's site beside a vacancy of Mn", "charge": 0}, "method": {"name": "r²SCAN supercell, relaxed in a fixed cell", "program": "dft", "known_error": "In 25 pure metals the vacancy's energy was 0.3 eV from the measured one on average and up to 1.1 eV off; no alloy or metallic compound was checked, and of magnetic compounds only two oxides, whose O vacancies were 0.3 and 0.9 eV too high."}, "notes": ["It is in an antiferromagnetic supercell of 60 atoms that repeats every 10.0 Å.", "In the compound the chemical potential of Sn is at most its element's, and wherever it is lower, the vacancy costs less by as much.", "The values leave out spin–orbit coupling.", "The remaining notes are on the crystal's structure and ground state.", "A non-collinear magnetic order, of which none was calculated, may be lower.", "r²SCAN can give a metal moments that are too large, or that the real one lacks, and can choose the wrong order.", "r²SCAN's large moments on Mn made several metals' volumes over 5% too large in our tests."], "caution": "The crystal's structure or ground state is in some doubt; see the notes after the results.", "values": {"formation_energy_with_its_atom_put_in_its_element_eV": 1.16, "the_same_with_no_atom_moved_eV": 1.74, "element_as": "grey Sn (space group Fd-3m)", "change_of_net_moment_muB": 2.0}, "structure": {"cell": {"a": 4.087}, "sites": [["Mn", "3c", 0, 0.5, 0.5], ["Sn", "1a", 0, 0, 0], ["N", "1b", 0.5, 0.5, 0.5]], "relaxed_in": "r²SCAN", "starting_structure": "a measured one from the Crystallography Open Database"}, "ground_state": {"method": "r²SCAN", "program": "dft", "energy_above_hull_meV_per_atom": 0, "magnetic_order": "antiferromagnetic", "kind_of_order_is_decided_in_this_method": false}, "notes_on_the_results": {"notes": ["Relaxing moves the nearest atoms: 12 Mn by between 2.83 Å inwards and 0.02 Å outwards. One Mn atom moves into the empty site and leaves its own, so the defect is an antisite beside a vacancy of Mn. The distances that shorten by 0.4 Å or more, to under 3.6 Å, are 4 Mn–Mn from 4.96 to 2.84 Å, 1 Mn–Mn from 5.70 to 2.82 Å, 2 Mn–Mn from 4.09 to 2.84 Å, 2 Mn–N from 6.05 to 3.49 Å, 2 Mn–N from 4.52 to 3.50 Å and 2 Mn–N from 4.62 to 3.57 Å.", "A learned potential (PET-OMat) gave DFT its first guess. It also pushed the atoms around this vacancy to look for other minima, and the lowest that it reached in that way led DFT to the form that counts. Such a search can miss a still lower one. Also relaxed: the same site from its first guess, 0.46 eV higher (its largest move is N's 0.06 Å). That comparison is only on the relaxation's coarser k-points.", "The remaining notes are on the crystal's structure and ground state.", "The magnetic order is undecided, since the lowest states are too close to rank with confidence.", "In its magnetic order, a distortion strains the crystal by up to 2.7%, which is averaged out in the structure that is given."]}, "run_times": {"this_property": ["The learned potential PET-OMat, relaxations of a supercell with a vacancy (59 atoms, 1 defect position): 57 s on 16 vCPUs (AMD EPYC).", "r²SCAN relaxation in a fixed cell, 3 runs (3×3×3 k-mesh, spin-polarised, 5 steps): from 98 s to 3.0 min (both of those: 59 atoms) on 16 vCPUs (AMD EPYC), summing to 7.2 min.", "r²SCAN single point, 3 runs (spin-polarised): from 85 s (10 atoms, 1,260 k-points) to 9.4 min (59 atoms, 210 k-points) on 16 vCPUs (AMD EPYC), summing to 13 min.", "r²SCAN single point (10 atoms, 162 k-points, spin-polarised): 25 s on 4 vCPUs (AMD EPYC).", "Together these used 5.7 vCPU-hours.", "Its runs, timed or not, include those on the perfect crystal, but not any shared ones behind its element's energy."]}}